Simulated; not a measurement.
{"fragment": "C", "formula": "C", "covered_by": "Si*, 14 in the cell, or 14.4 a nm²", "face": "CsCl-type RuSi(110)", "about": "Part of a network of reactions for the thermal atomic layer deposition of RuSi on itself. The slab was cut from the crystal at rev-vdW-DF2's lattice (a = 2.931 Å), and is 6.3 Å thick, with its lowest 50% of atoms held and Ru and Si outermost. In rev-vdW-DF2 it had the lowest surface energy of 8 endings of 5 low-index faces that aren't polar, each in its smallest cell, at chemical potentials midway between those of the film's equilibria with its two neighbouring solids. In rev-vdW-DF2's tests of this slab with Cl, CO and an adatom, a finer k-mesh than the energies' moved an energy of adsorption by up to 0.03 eV (1.5%), a wider cell (where the site was the same) by 0.02 eV (1.1%), and more held layers by 0.04 eV (2.2%), where the percentages are of those energies' mean size. The film is taken to be this form of the crystal, though it may grow in another, or be amorphous.", "method": "Plane-wave PAW DFT in our DFT code. rev-vdW-DF2 made the structures and vibrations, from starts that learned potentials proposed, and r²SCAN+rVV10, optB88-vdW and RPBE are single points on those structures. optB88-vdW is close kin to rev-vdW-DF2, so their agreement shows little. RPBE has no dispersion, so it binds large fragments too weakly, to the slab and to each other. A star marks what is adsorbed. Energies are electronic, with no zero-point energy unless they say so. PET-MAD ran with D3 dispersion. The slab is Ru32Si32, with its lowest 32 atoms held, in a cell of 0.97 nm² by 22.5 Å, with a dipole correction. Its k-mesh is 2×2 shifted for structures and 3×3 for energies, which are extrapolated from a Gaussian smearing of 0.2 eV. Each energy had a search for lower electronic states. rev-vdW-DF2's also tested for a magnet, and the other methods have spin only where it found one. In a bond or a structure the slab's atoms are marked (s) and the layer's (l), and z is from the slab's highest atom under the layer alone. Atoms count as bonded within 1.22 times the sum of their covalent radii plus 0.1 Å, and hollows of different stacking aren't told apart. Wavenumbers are with the slab held still, so by the reduced mass the stretch of a bond to one of its atoms is too low, by up to about half where that atom is much the lighter. The layer is held still too, so the stretch of a heavy atom's bond to one of its light atoms can be several times too low. The layer serves as the surface. Its atoms stay near their places in the lowest arrangement found in which all touch the slab, and none of the slab's moves by over about 1.8 Å. Each energy is taken against that layer alone. Whatever the equation names is added to the whole layer. Whether such a layer would form, or last at a process's temperature, isn't tested here.", "the_layer_alone_in_rev-vdW-DF2": {"copies_by_their_bonds": {"Si to 1 Ru and 1 Si": 10, "Si to 2 Ru and 1 Si": 4}, "contacts_of_bonding_length_between_copies": {"Si–Si": 22}}, "known_errors": ["Against 9 binding energies of H, O and small molecules on Ru, Rh and Ir, derived from measurements, the mean absolute error was 0.33 eV (29% of the mean size) in rev-vdW-DF2, 0.49 (43%) in r²SCAN+rVV10, 0.33 (29%) in optB88-vdW and 0.29 (25%) in RPBE. In rev-vdW-DF2, all of them were too strong. RPBE's error is mostly that of NH₃ and two alkanes, which it binds too weakly or not at all. In rev-vdW-DF2, 7 differences between them of over 0.2 eV (0.61 on average) were 25% off, and 100% had the right sign. So rev-vdW-DF2 missed our pass mark (0.2 eV and 25%, with differences under 50% off and 85% right in sign). Trends between faces are barely tested. No measured case had a halogen, a precursor or a large ligand, or was on Mo or a compound.", "That check is of clean faces. Among spectators only two values were checked, water's binding among O on Ru and CO's barrier to burning among O on Rh (with 0.44 of a layer, against the measured 0.5), and the mean absolute error was 0.18 eV (20% of the mean size) in rev-vdW-DF2, 0.33 (37%) in r²SCAN+rVV10, 0.18 (21%) in optB88-vdW and 0.27 (30%) in RPBE. These are too few for a pass.", "A lower arrangement may exist. A fragment that is no step's reactant has seldom had such a start.", "Of 161 random states and tops on covered faces, a search twice as long from another seed found one lower by over 0.1 eV for 29 (18%), by 1.12 eV at most, and only a higher one for 25. It found one for 1 of the 2 that had none.", "In 14 random cases with no spin in the narrower cells, VASP's r²SCAN+rVV10 gave the saddles' heights over their two ends within 0.008 eV of this program's on average (1.0% of their mean size), and 0.04 eV at worst."], "search": "The learned potential PET-MAD relaxed 32 starts. Another learned potential relaxed the lowest again, with more starts. DFT relaxed 5 of the proposed structures.", "reaction": "CH4(g) → C* + 2 H2(g)", "its_energy_eV": {"covered": {"rev-vdW-DF2": 1.61, "r²SCAN+rVV10": 1.8, "optB88-vdW": 1.4, "RPBE": 1.99, "range": "0.59 eV, 35% of their mean size (0.40 eV without RPBE)", "signs": "agree"}, "clean": {"rev-vdW-DF2": 2.18, "r²SCAN+rVV10": 2.3, "optB88-vdW": 2.19, "RPBE": 2.74}}, "rise_from_the_clean_face_eV": {"rev-vdW-DF2": -0.57, "r²SCAN+rVV10": -0.5, "optB88-vdW": -0.78, "RPBE": -0.75, "range": "0.28 eV, 43% of their mean size (0.28 eV without RPBE)", "signs": "agree"}, "in_rev-vdW-DF2": {"bonded": "C to 4 Si", "bonded_on_the_clean_face": "C to 3 Ru and 2 Si", "bonds_to_the_slab_Å": {"C1–Si(l)": [1.83, 1.87, 1.88], "C1–Si(s)": [2.07]}, "bader_charge_e": -2.58, "work_function_eV": {"the_layer_alone": 4.31, "with_it": 4.35}, "wavenumbers_cm-1": "371 673 796", "structure_Å": "C1 0.00 0.00 2.32; Si(s) 0.11 0.08 0.25; Si(l) 0.07 1.87 2.29; Si(l) 1.47 -1.06 2.14; Si(l) -1.69 -0.83 2.22"}, "doubts": ["Some of these results are doubtful; see the notes after them."], "notes_on_the_results": {"doubts": ["C* moves distant atoms of the slab or the layer by up to 0.89 Å, so its energy may include a change of the face itself."]}, "run_times": ["a search for a fragment's layers with the learned potential PET-MAD (84 atoms): 1,604 s on 16 vCPUs (AMD EPYC).", "anneals by molecular dynamics, and relaxations with a learned potential, and not DFT (78 atoms): 102 s on one shared H100.", "relaxations with a learned potential, and not DFT, 2 runs (78 to 79 atoms): 2 to 11 s each on one shared H100.", "rev-vdW-DF2 relaxation of a slab in our DFT code, 10 runs (78 to 79 atoms): 45 to 191 s each on 16 vCPUs (AMD EPYC, Intel Xeon).", "rev-vdW-DF2 single point on a slab in our DFT code, with a search for lower electronic states, 3 runs (78 to 79 atoms): 16 to 235 s each on 16 vCPUs (AMD EPYC).", "a search for a fragment's poses with the learned potential PET-MAD (79 atoms): 93 s on 16 vCPUs (AMD EPYC).", "r²SCAN+rVV10 single point on a slab in our DFT code, with a search for lower electronic states, 2 runs (78 to 79 atoms): 74 to 140 s each on 16 vCPUs (AMD EPYC).", "optB88-vdW single point on a slab in our DFT code, with a search for lower electronic states, 2 runs (78 to 79 atoms): 36 to 43 s each on 16 vCPUs (AMD EPYC).", "RPBE single point on a slab in our DFT code, with a search for lower electronic states, 2 runs (78 to 79 atoms): 22 to 33 s each on 16 vCPUs (AMD EPYC).", "rev-vdW-DF2 force constants of an adsorbate by finite differences in our DFT code (79 atoms): 58 s on 16 vCPUs (AMD EPYC)."]}